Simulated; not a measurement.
{"property": "core-level binding energies and their shifts (XPS)", "surface": "amorphous Al₂O₃ with 7.2 OH per nm²", "species": "Ta(NtBu)(NEt2)3 ((tert-butylimido)tris(diethylamido)tantalum), adsorbed whole. Its Ta is bonded to 1 O of the surface. It accepts 1 hydrogen bond.", "structure_from": "r²SCAN+rVV10 in our DFT code relaxed it, after a search with a learned potential. It's the lowest structure found in which the adsorbate stays whole, but the search also met a lower product of a reaction. In that functional it lies at -1.50 eV from the clean slab and the free adsorbate.", "series": ["Core levels after adsorption of compounds of Ta on amorphous Al₂O₃ with 7.2 OH per nm², changing the ligands", "Core levels after adsorption of Ta(NtBu)(NEt2)3 on hydroxylated amorphous oxides, changing the oxide"], "slab": "The slab was cut from a glass that the learned potential PET-MAD-S 1.6 quenched from the melt, and that r²SCAN+rVV10 relaxed to zero stress. Its lower part is held, and carries three split water molecules. That potential placed the water, and annealed the slab, and r²SCAN+rVV10 then chose among several forms. The cell holds 2 copies of that patch, and the counts and areas in its description are for one. Here its cell has 72 Al, 122 O, 67 H, Ta, 16 C and 4 N in all, on 2.22 nm², which makes 0.45 of the added species per nm². This is one patch of 1.1 nm² of one glass, whose sites differ from each other and from other patches'. The clean face is metastable, as a rearranged form of a slab of 111 atoms lies about 1.0 eV lower in r²SCAN+rVV10.", "definition": "A binding energy is the energy that takes one electron out of that atom's core shell, with the other electrons relaxed and the nuclei held, as in the main line of an X-ray photoelectron spectrum (XPS). It counts from the clean face's vacuum level, with the substrate's own lines held where they are on the clean face, as spectra are aligned in practice. A measured spectrum counts from the sample's Fermi level, and so lies several eV lower, so it's the distances between the lines here, the substrate's included, that compare with one. A shift is this line less the other, so that a positive one is a higher binding energy. Its initial-state part is the change in the depth of the shell's Kohn–Sham level without a hole, and its final-state part is the rest, which is negative where the hole is better screened. Satellites, multiplets and vibrations are left out.", "method": "Plane-wave PAW DFT in VASP 6.6.1, in r²SCAN, HSE06 and PBEsol, all on that one structure, with a cutoff of 450 eV, real-space projectors, Gaussian smearing of 0.05 eV, the Γ point, and the Coulomb kernel cut off across the vacuum. The PAW files are Al_GW, O, H, Ta_pv, C and N_GW. Each energy is the difference of two self-consistent total energies, with and without the hole (ΔSCF). The hole is spherical and has no spin, and the rest of the core is frozen. The runs have no spin. The electron leaves the slab. Our own classical correction turns the thin slab, with a hole in every cell, into a thick solid with one hole. It treats the hole as a charge in a layered dielectric (after Komsa and Pasquarello, Phys. Rev. Lett. 110, 095505, 2013), whose permittivity is the slab's own answer to a field in r²SCAN. With a hole the bands' fillings are held, with few or no empty bands, so VASP's warnings of too few bands and of their order are expected. The energy is minimised until a step gains under 3 meV, or for at most 16 steps (twice, if those still gain over 30), in PBEsol from the ground state's orbitals, and then in each other functional from the last one's. That aims at the state which grows out of the ground state, though where the hole pulls an empty level down, electrons can drift into it. Charges are Bader's, from critic2, and count the hole's own. They're only a rough guide to a shift, since a hole makes its atom's basin swell, and the border between two atoms of one element moves easily. So a species' gain of Bader electrons overstates what the hole draws from the slab, most of all where its atom is bonded to the surface. A bond here is a distance within about 0.4 Å of the sum of two covalent radii.", "scale": "The calculation gives only differences, so each functional is made to match one measured line of each element, which no shift depends on: Ta 4f7/2 at 21.6 eV from the Fermi level in tantalum (as given by the X-Ray Data Booklet), with HSE06 made to match r²SCAN on TaCl5 gas instead; N 1s at 405.52 eV in NH3 gas (as given by Jana and Herbert, 2023); C 1s at 290.84 eV in CH4 gas (as given by Wang and Chong, 2025); O 1s at 539.9 eV in H2O gas (as given by Ozaki et al., 2016); Al 2p3/2 at 72.7 eV from the Fermi level in aluminium (as given by Preobrajenski et al., 2021), with HSE06 made to match r²SCAN on AlCl3 gas instead. ", "known_errors": "Our lab check was on OH, water and small molecules on oxides, half of them on TiO₂. r²SCAN missed 14 measured shifts between two lines of one element in one sample by 0.30 eV on average, or 11% of their mean size (HSE06 by 0.31 eV and PBEsol by 0.29 eV), and by 1.1 at most, and had the right sign in 14 of the 14 of 0.2 eV or more. It missed 4 distances between lines of unlike elements by 0.34 eV on average, or 0.16% (HSE06 by 0.26 eV and PBEsol by 0.53 eV), and by 0.5 at most. That met our own marks. It had no case like this one, with such a species on this sort of substrate, so these values' errors may be larger. A transition metal's own line in a compound is less sure: r²SCAN missed 6 measured shifts of Ti, Cr, Fe and Co between gases by 0.45 eV on average, or 18% (HSE06 by 0.30 eV). The scale of Ta and Al is set in a metallic crystal, and carries over to other materials less well. On such scales r²SCAN's binding energies of gases were off from measurements by -0.1 to +0.1 eV for Sn, -1.2 to -0.3 eV for Ti, -1.1 to -0.3 eV for Cr, +0.3 to +0.4 eV for Fe and +0.2 to +0.9 eV for Co (at most 0.3%), and no other element was tested. A distance between such a line and another element's has that error too, and shifts between like compounds should be surer. On the molecules by which we chose the PAW files, r²SCAN's shifts differed on average from those of all-electron PySCF, whose whole core relaxes, by 0.19 eV for Ta (6%; 3 molecules; 0.07 eV in the final-state part alone), 0.04 eV for N (1%; 8 molecules; 0.02 eV in the final-state part alone), 0.05 eV for C (1%; 10 molecules; 0.03 eV in the final-state part alone), 0.03 eV for O (2%; 8 molecules; 0.05 eV in the final-state part alone) and 0.15 eV for Al (6%; 6 molecules; 0.09 eV in the final-state part alone). In tests on a few insulators and semiconductors, a line moved by 0.03 eV on average and 0.16 at most with the holes twice as far apart, at the same coverage (21 holes, in PBEsol); by 0.03 eV on average and 0.10 at most with a thicker slab (9 holes, in PBEsol); by 0.01 eV on average and 0.08 at most with a finer k-mesh (15 holes, in PBEsol); by 0.03 eV on average and 0.13 at most with a cutoff of 600 eV and exact projectors (9 holes, in r²SCAN). Between our thin slabs of one compound, the distance of the substrate's own lines from each other varies by up to about 0.4 eV (0.7 in SrTiO₃). No shift of a surface species from a free molecule was checked against measurements, and such a one also has the error of the face's vacuum level. The lines are for this coverage, and include the field of the species in the other cells. In three PBEsol tests outside metals, a quarter of the coverage moved a line by 0.14 to 0.37 eV, or 14 to 27% of the species' change to the vacuum level. A line also depends on its structure: bonds 0.02 Å shorter moved one molecule's Hf 4f by 0.22 eV.", "substrate": {"about": "Its own lines are of a hole on one atom near the clean slab's middle, which is only 5 Å under its outermost atoms, moved by their initial-state shifts to the mean of that element's atoms there.", "binding_energy_eV": {"Al 2p3/2": {"r²SCAN": 79.2, "HSE06": 79.16, "PBEsol": 78.93}, "O 1s": {"r²SCAN": 536.03, "HSE06": 535.99, "PBEsol": 536.04}}, "standard_deviation_of_those_atoms'_levels_in_r²SCAN_eV": {"Al": 0.38, "O": 0.44}, "electronic_permittivity_in_the_slab's_middle_in_r²SCAN": 2.8, "change_of_the_vacuum_level_from_the_clean_face's_in_r²SCAN_eV": -0.01}, "lines": [{"line": "Ta 4f7/2", "atom": "Ta1", "which_is": "Ta in Ta(NtBu)(NEt2)3, bonded to 4 N, and to O of the surface", "atoms_like_it_with_itself": 1, "bond_lengths_ang": {"N": [1.84, 2.0, 2.01, 2.04], "surface O": [2.31]}, "height_over_the_clean_face's_outermost_heavy_atom_ang": 2.1, "binding_energy_eV": {"r²SCAN": 28.76, "HSE06": 28.69, "PBEsol": 28.3}, "shifts": [{"from": "free Ta(NtBu)(NEt2)3's Ta bonded to 4 N", "eV": {"r²SCAN": -0.08, "HSE06": -0.03, "PBEsol": -0.15}, "initial-state_part_in_r²SCAN_eV": 0.61, "final-state_part_in_r²SCAN_eV": -0.69}], "in_r²SCAN": {"bader_charge_without_and_with_the_hole_e": [2.51, 2.25], "species'_gain_of_bader_electrons_with_the_hole": 0.12, "correction_for_the_hole's_images_already_included_eV": 2.01}}, {"line": "N 1s", "atom": "N2", "which_is": "N in Ta(NtBu)(NEt2)3, bonded to C and Ta", "atoms_like_it_with_itself": 1, "bond_lengths_ang": {"C": [1.46], "Ta": [1.84]}, "hydrogen_bonds": ["accepted from O, 1.61 Å from the H"], "height_over_the_clean_face's_outermost_heavy_atom_ang": 1.8, "binding_energy_eV": {"r²SCAN": 401.07, "HSE06": 401.09, "PBEsol": 401.27}, "shifts": [{"from": "free Ta(NtBu)(NEt2)3's N bonded to C and Ta", "eV": {"r²SCAN": -0.49, "HSE06": -0.52, "PBEsol": -0.52}, "initial-state_part_in_r²SCAN_eV": 0.16, "final-state_part_in_r²SCAN_eV": -0.65}], "in_r²SCAN": {"bader_charge_without_and_with_the_hole_e": [-1.35, -1.19], "species'_gain_of_bader_electrons_with_the_hole": 0.13, "correction_for_the_hole's_images_already_included_eV": 2.0}}, {"line": "C 1s", "atom": "C3", "which_is": "C in Ta(NtBu)(NEt2)3, bonded to 2 H, N and C", "atoms_like_it_with_itself": 6, "bond_lengths_ang": {"H": [1.09, 1.1], "N": [1.46], "C": [1.53]}, "height_over_the_clean_face's_outermost_heavy_atom_ang": 1.5, "binding_energy_eV": {"r²SCAN": 289.99, "HSE06": 290.02, "PBEsol": 289.96}, "shifts": [{"from": "free Ta(NtBu)(NEt2)3's C bonded to 2 H, N and C (the mean of 6 such atoms, at 290.82 eV in r²SCAN, which lie from 290.63 to 291.03)", "eV": {"HSE06": -0.84, "PBEsol": -0.87}, "initial-state_part_in_r²SCAN_eV": -0.16, "final-state_part_in_r²SCAN_eV": -0.67}], "in_r²SCAN": {"bader_charge_without_and_with_the_hole_e": [0.47, -0.74], "species'_gain_of_bader_electrons_with_the_hole": 0.05, "range_of_the_like_atoms'_initial-state_shifts_from_this_one_eV": [-0.04, 0.43], "correction_for_the_hole's_images_already_included_eV": 1.98}}, {"line": "N 1s", "atom": "N4", "which_is": "N in Ta(NtBu)(NEt2)3, bonded to 2 C and Ta", "atoms_like_it_with_itself": 3, "bond_lengths_ang": {"C": [1.46, 1.46], "Ta": [2.01]}, "height_over_the_clean_face's_outermost_heavy_atom_ang": 4.1, "binding_energy_eV": {"r²SCAN": 402.17, "HSE06": 402.21, "PBEsol": 402.34}, "shifts": [{"from": "free Ta(NtBu)(NEt2)3's N bonded to 2 C and Ta", "eV": {"r²SCAN": -0.65, "HSE06": -0.65, "PBEsol": -0.65}, "initial-state_part_in_r²SCAN_eV": -0.05, "final-state_part_in_r²SCAN_eV": -0.6}], "in_r²SCAN": {"bader_charge_without_and_with_the_hole_e": [-1.26, -1.19], "species'_gain_of_bader_electrons_with_the_hole": 0.1, "range_of_the_like_atoms'_initial-state_shifts_from_this_one_eV": [-0.16, 0.12], "correction_for_the_hole's_images_already_included_eV": 2.09}}, {"line": "C 1s", "atom": "C5", "which_is": "C in Ta(NtBu)(NEt2)3, bonded to N and 3 C", "atoms_like_it_with_itself": 1, "bond_lengths_ang": {"N": [1.46], "C": [1.53, 1.53, 1.54]}, "height_over_the_clean_face's_outermost_heavy_atom_ang": 2.3, "binding_energy_eV": {"r²SCAN": 290.31, "HSE06": 290.39, "PBEsol": 290.39}, "shifts": [{"from": "free Ta(NtBu)(NEt2)3's C bonded to N and 3 C", "eV": {"r²SCAN": -0.5, "HSE06": -0.5, "PBEsol": -0.55}, "initial-state_part_in_r²SCAN_eV": 0.11, "final-state_part_in_r²SCAN_eV": -0.61}], "in_r²SCAN": {"bader_charge_without_and_with_the_hole_e": [0.46, -0.65], "species'_gain_of_bader_electrons_with_the_hole": 0.07, "correction_for_the_hole's_images_already_included_eV": 2.02}}, {"line": "C 1s", "atom": "C6", "which_is": "C in Ta(NtBu)(NEt2)3, bonded to 3 H and C", "atoms_like_it_with_itself": 9, "bond_lengths_ang": {"H": [1.09, 1.09, 1.09], "C": [1.53]}, "height_over_the_clean_face's_outermost_heavy_atom_ang": 5.4, "binding_energy_eV": {"r²SCAN": 289.47, "HSE06": 289.48, "PBEsol": 289.46}, "shifts": [{"from": "free Ta(NtBu)(NEt2)3's C bonded to 3 H and C (the mean of 6 such atoms, at 290.05 eV in r²SCAN, which lie from 289.90 to 290.23)", "eV": {"r²SCAN": -0.58, "HSE06": -0.59, "PBEsol": -0.6}, "initial-state_part_in_r²SCAN_eV": -0.05, "final-state_part_in_r²SCAN_eV": -0.53}], "in_r²SCAN": {"bader_charge_without_and_with_the_hole_e": [0.06, -1.08], "species'_gain_of_bader_electrons_with_the_hole": 0.07, "range_of_the_like_atoms'_initial-state_shifts_from_this_one_eV": [-0.14, 0.34], "correction_for_the_hole's_images_already_included_eV": 2.17}}, {"line": "O 1s", "atom": "O7", "which_is": "surface O bonded to H and Al, and to Ta of the species", "atoms_like_it_with_itself": 1, "bond_lengths_ang": {"H": [0.96], "Al": [1.77], "species Ta": [2.31]}, "height_over_the_clean_face's_outermost_heavy_atom_ang": 0.0, "binding_energy_eV": {"r²SCAN": 536.65, "HSE06": 536.64, "PBEsol": 536.59}, "shifts": [{"from": "the substrate's own line", "eV": {"r²SCAN": 0.62, "HSE06": 0.65, "PBEsol": 0.55}, "initial-state_part_in_r²SCAN_eV": 0.3, "final-state_part_in_r²SCAN_eV": 0.32}], "in_r²SCAN": {"bader_charge_without_and_with_the_hole_e": [-1.42, -0.95], "correction_for_the_hole's_images_already_included_eV": 1.91}}], "agreement_of_the_functionals": {"shifts_whose_sign_they_agree_on": 6, "shifts_whose_sign_they_disagree_on": 0, "other_shifts_within_0.1_eV_of_zero_in_one_or_more": 1, "their_mean_span": "0.05 eV, or 10% of the shifts' mean size"}, "clean_face's_top_atoms'_binding_energies_in_r²SCAN_eV": ["O bonded to H and 2 Al, 1.3 Å deep: 537.32", "O bonded to H and 2 Al, 2.4 Å deep: 537.54", "O bonded to H and Al, 0.0 Å deep: 536.31", "O bonded to H and Al, 0.5 Å deep: 537.19", "O bonded to H and 3 Al, 2.9 Å deep: 537.35", "O bonded to 3 Al, 2.8 Å deep: 535.97", "O bonded to 3 Al, 2.8 Å deep: 536.76", "O bonded to 2 Al, 2.5 Å deep: 535.84"], "structure": {"about": "In Å, with z along the outward normal. The atoms with lines are numbered, and the rest of the species and the slab's nearest atoms follow.", "cell_ang": [[14.947, 0.0, 0.0], [-0.473, 14.837, 0.0], [0.0, 0.0, 28.0]], "atoms": ["Ta1 0.00 0.00 0.00", "N2 0.63 1.70 -0.35", "C3 2.88 -0.98 -0.59", "N4 -0.19 -0.13 1.99", "C5 1.16 2.97 0.14", "C6 -1.97 1.12 3.22", "O7 0.03 -0.74 -2.19", "C 0.45 3.36 1.44", "C 0.96 4.09 -0.89", "C 2.66 2.81 0.39", "H -0.62 3.50 1.25", "H 0.85 4.30 1.83", "H 0.57 2.59 2.19", "H 1.33 5.04 -0.48", "H -0.09 4.22 -1.14", "H 1.52 3.89 -1.81", "H 3.17 2.50 -0.53", "H 2.85 2.04 1.15", "H 3.10 3.75 0.73", "C -4.28 0.57 0.38", "C -3.02 0.84 -0.43", "N -1.98 -0.16 -0.29", "C -2.40 -1.53 -0.54", "C -3.01 -1.76 -1.92", "H -4.06 0.42 1.44", "H -4.82 -0.30 0.01", "H -4.96 1.43 0.29", "H -2.59 1.80 -0.10", "H -3.30 0.96 -1.48", "H -3.10 -1.87 0.24", "H -1.52 -2.19 -0.43", "H -3.94 -1.19 -2.02", "H -3.24 -2.82 -2.07", "H -2.32 -1.45 -2.70", "C 1.17 -3.60 -0.99", "C 1.40 -2.72 0.25", "N 1.57 -1.30 -0.02", "C 4.01 -0.96 0.44", "H 1.20 -4.66 -0.71", "H 1.93 -3.44 -1.75", "H 0.18 -3.42 -1.44", "H 2.28 -3.11 0.78", "H 0.56 -2.84 0.94", "H 3.14 -1.68 -1.39", "H 2.82 0.01 -1.06", "H 4.12 -1.93 0.93", "H 4.96 -0.73 -0.04", "H 3.82 -0.22 1.21", "C 1.48 -1.29 3.48", "C 0.99 0.01 2.85", "C -1.42 -0.23 2.78", "H 2.30 -1.09 4.17", "H 1.84 -1.97 2.71", "H 0.69 -1.78 4.04", "H 1.80 0.44 2.26", "H 0.78 0.75 3.64", "H -2.17 -0.75 2.19", "H -1.23 -0.85 3.67", "H -2.87 1.00 3.82", "H -1.25 1.68 3.81", "H -2.22 1.73 2.34", "H 0.57 -1.54 -2.10", "H 0.88 1.75 -1.94", "Al 0.58 0.09 -3.65", "H -1.79 2.72 -1.79", "H -5.32 -1.52 -3.56", "H -4.27 1.86 -3.41", "O -5.78 0.13 -2.74", "O 3.79 -2.74 -3.50", "O 0.89 1.78 -2.98", "H 1.32 -6.80 -2.16", "O -1.86 3.02 -2.70", "H 4.59 -3.13 -3.10", "H 1.88 5.92 -3.52", "H -6.24 0.72 -2.14", "O 2.07 -0.78 -4.10", "H -0.64 -2.26 -4.77", "O -5.38 -1.44 -4.53", "H 3.24 -5.53 -3.33", "O -0.22 -1.35 -5.10", "O -0.78 0.95 -4.55", "O -1.25 -3.59 -4.63", "Al 3.84 -1.09 -4.35", "Al -0.57 2.53 -3.76", "O 1.47 -3.35 -4.89"]}, "run_times": ["the ground state of a slab in VASP, in PBEsol and then r²SCAN and then HSE06, with its answer to a field (282 atoms): 5,484 s on 16 vCPUs (Intel Xeon).", "a core hole of a slab in VASP, in PBEsol and then r²SCAN and then HSE06, 7 runs (282 atoms): 2,849 to 3,809 s each on 16 vCPUs (AMD EPYC, Intel Xeon)."]}